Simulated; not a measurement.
{"formula": "Rb2NbOCl5", "space_group": "I4mm", "property": "effective masses", "method": {"name": "r²SCAN+rVV10 without spin–orbit coupling or phonons, as the bare bands' conductivity masses, averaged over each edge's carriers at 300 K", "program": "The DFT code and BoltzTraP2 26.3.1", "known_error": "In our tests against HSE06 with spin–orbit coupling, r²SCAN's mean masses were 8% off for the electrons of 12 semiconductors and 13% off for the holes of nine, which were mostly too light."}, "notes": ["A carrier's mass is the harmonic mean over directions.", "The distance to the next band is the least at one k-point, among the states within 0.1 eV of the edge.", "Values are capped at 50 mₑ. A heavier mass is only rough, and the interpolation's noise can make it far too light.", "Coordinates of k are in the reciprocal axes of the conventional cell.", "The remaining notes are on the crystal's structure and ground state.", "The gap of a halide in r²SCAN+rVV10 is typically 25 to 35% too narrow, by our tests."], "structure": {"cell": {"a": 6.874, "c": 10.078}, "sites": [["Rb", "4b", 0, 0.5, 0], ["Nb", "2a", 0, 0, 0.229], ["O", "2a", 0, 0, 0.058], ["Cl", "2a", 0, 0, 0.4899], ["Cl", "8c", 0.2473, 0.2473, 0.2525]], "relaxed_in": "r²SCAN+rVV10", "starting_structure": "a calculated one from the Alexandria database"}, "values": {"electron_mass_mₑ": 1.8, "electron_masses_by_direction_mₑ": {"in the ab plane": 1.2, "along c": "over 50"}, "electron_density_of_states_mass_mₑ": 3.3, "effective_density_of_conduction_states_at_300_K_per_cm3": 1.5e+20, "conduction_bottom_at": "zone-boundary point k = (0, 0, 1)", "distance_to_the_next_conduction_band_eV": 1.47, "hole_mass_mₑ": 2.3, "hole_masses_by_direction_mₑ": {"in the ab plane": 3.5, "along c": 1.4}, "hole_density_of_states_mass_mₑ": 4.4, "effective_density_of_valence_states_at_300_K_per_cm3": 2.3e+20, "valence_top_at": "Γ", "distance_to_the_next_valence_band_eV": 0.0}, "ground_state": {"method": "r²SCAN+rVV10", "program": "dft", "energy_above_hull_meV_per_atom": 0, "magnetic_order": "none"}, "notes_on_the_results": {"notes": ["Electrons, whose edge lies at the zone-boundary point k = (0, 0, 1): 1.23 mₑ in the ab plane and 77 along c, with a harmonic mean of 1.82. Their density-of-states mass, with all bands and valleys, is 3.34 mₑ. At the edge's own wavevector, the next band lies 1.87 eV higher. Among the states within 0.1 eV of the edge, that vertical distance falls to about 1.47 eV.", "Two bands meet at the valence top, to within 5 meV."]}, "run_times": {"this_property": ["r²SCAN+rVV10 single point with band energies (9 atoms, 75 k-points, bands at 30 k-points): 10 s on 4 vCPUs (AMD EPYC).", "r²SCAN+rVV10 single point with band energies, 4 runs (9 atoms, 75 k-points): from 12 s (bands at 167 k-points) to 23 s (bands at 320 k-points) on 16 vCPUs (AMD EPYC), summing to 63 s.", "BoltzTraP2, band interpolation and Boltzmann transport (9 atoms, 5 bands, 408 irreducible k-points): 5 s on 4 vCPUs (Intel Xeon).", "Together these used 18 vCPU-minutes."]}}